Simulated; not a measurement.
{"title": "On bare wurtzite ZnO(10-10), one Zn atom takes 2 Cl and then 1 THF", "sort": "ligand addition", "process": "A model of a step in thermal atomic layer etching. Materials and reagents are varied systematically, so this pair needn't be a known or workable etch.", "surface": "bare wurtzite ZnO(10-10). The reacting atom is one of the top Zn atoms, chosen for its low coordination. It starts with 3 O as neighbours.", "notation": "Each energy is that of its equation's right side less the left, so it's negative where energy is released. What isn't in square brackets is a gas. THF is tetrahydrofuran.", "series": [{"series": "On oxides, a metal atom takes 2 Cl and then 1 THF", "what_changes": "the surface", "here": "bare wurtzite ZnO(10-10)"}, {"series": "On bare wurtzite ZnO(10-10), one Zn atom takes 2 Cl and then 1 of a neutral base", "what_changes": "the ligand", "here": "THF"}, {"series": "On bare wurtzite ZnO(10-10), one Zn atom takes 2 Cl and then one THF after another", "what_changes": "their number", "here": 1}], "method": {"slab": "The slab was cut from the bulk crystal, with 4 bilayers, of which the lowest 2 are held. Its back is bare and relaxed. For this record DFT relaxed all but the 64 held atoms of the slab's 128 (Zn₆₄O₆₄), in a periodic cell of 12.23 by 12.23 Å at 116° (1.34 nm²) that is 30 Å high.", "dft": "Plane-wave PAW DFT in our DFT code, with a cutoff of 570 eV (around which the plane waves fade out), the Γ point alone, Gaussian smearing of 0.02 eV and a dipole correction. Each gas is one molecule in a box, at the same cutoff. Structures were converged on r²SCAN+rVV10's own forces, to 0.03 eV/Å unless a doubt says otherwise, by our optimiser, in which a learned potential only chooses the next point. Each energy is then a single point with a search for lower electronic states, magnetic ones included. The values in HSE06-D3(BJ), rev-vdW-DF2, RPBE and ωB97M-V are such single points on r²SCAN+rVV10's structures, and not those methods' own minima or saddles. RPBE has no dispersion term, so can put a state that dispersion binds, as it does a large adsorbed molecule, far too high.", "search": "Each changed surface was searched with the potential PET-MAD-S 1.6, learned from r²SCAN without spin, with D3(BJ) added, in 480 to 720 relaxations from random starts, short hot dynamics, ligands placed anew, hops of anions and hops of protons. Only forms in which every ligand is whole and bonded to the reacting atom, and no other metal atom has moved by over 1.6 Å, were counted. Those counts include a deeper search, from new starts and with more moves of anions, for the surface with 2 Cl on its Zn atom and 2 H on its O atoms, the surface with 2 Cl and 1 THF on its Zn atom and 2 H on its O atoms and the surface without its Zn atom and with 2 H in its place. Some of its starts had the Cl and OH where other ligands' searches had put them. The vacancy was also searched without the limit on moves, which gained 0.1 eV at most. Molecules' shapes and spins were searched with the learned potential OrbMol-v2. DFT relaxed the lowest one or few of each, and its own lowest is given. A lower form may exist.", "crystal": "The bulk crystal is ZnO in the space group P6_3mc, relaxed in r²SCAN+rVV10, with a 7×7×4 mesh of k-points."}, "known_errors": ["This sort of step hasn't been checked against measurements on surfaces.", "A search with twice the effort and another seed led DFT to a form of one of the changed surfaces over 0.1 eV lower in 11 of 46 repeated cases (by up to 1.33 eV). Those repeats were made without any deeper search. On halides, slabs with 1.5 to 2.1 times the atoms changed 12 cases' energies by 0.076 eV on average (2.1% of their mean size), and by at most 0.22. VASP, on the same structures and where it found the same total moments, changed 26 cases' energies by 0.035 eV on average (1.3% of their mean size), and by at most 0.18. A finer k-mesh changed 24 cases' energies by 0.007 eV on average (0.2% of their mean size), and by at most 0.08.", "With two or more ligands on the atom, one search alone can miss a far lower form. ", "Molecules and crystals passed our check of the changes between like cases, against measured or tabulated enthalpies, which include the vibrations that these energies lack. r²SCAN+rVV10's mean errors, with their shares of the enthalpies' mean size, were 0.17 eV (5%) for 19 sublimations of halides, 0.10 eV (9%) for 13 gaseous dimers and adducts, 0.31 eV (33%) for 9 gas reactions that each exchange two to four F for Cl (half of it from InF₃ alone) and 0.33 eV (35%) for 4 reactions that form gaseous acetylacetonates. In the first two groups its values mostly lie above the enthalpies. On r²SCAN+rVV10's structures the four shares were 4, 8, 50 and 52% in HSE06-D3(BJ); 11, 10, 39 and 46% in rev-vdW-DF2; 43, 42, 41 and 53% in RPBE; 4, 5, 35 and 24% in ωB97M-V.", "Energies are electronic ones, extrapolated to no smearing, with no zero-point, thermal or entropy terms and no spin–orbit coupling. They hold for this slab and coverage, and the slab's size wasn't varied for this case.", "These are differences between minima. No barrier was calculated, nor any decomposition of the ligands, and each gas is the one written molecule, though some would condense or form larger ones."], "values": [{"quantity": "energy to take up the last ligand", "definition": "[the surface with 2 Cl on its Zn atom and 2 H on its O atoms] + THF → [the surface with 2 Cl and 1 THF on its Zn atom and 2 H on its O atoms]", "eV": {"r²SCAN+rVV10": -1.01, "HSE06-D3(BJ)": -0.93, "rev-vdW-DF2": -0.87, "RPBE": -0.13, "ωB97M-V": -1.02}, "agreement": "The 4 methods with dispersion agree on the sign, and span 0.15 eV, or 15% of r²SCAN+rVV10's value. RPBE, without dispersion, has the same sign as r²SCAN+rVV10."}, {"quantity": "energy for the atom to leave with its ligands", "definition": "[the surface with 2 Cl and 1 THF on its Zn atom and 2 H on its O atoms] → [the surface without its Zn atom and with 2 H in its place] + ZnCl₂(THF)", "eV": {"r²SCAN+rVV10": 3.28, "HSE06-D3(BJ)": 3.24, "rev-vdW-DF2": 2.72, "RPBE": 1.22, "ωB97M-V": 3.27}, "agreement": "The 4 methods with dispersion agree on the sign, and span 0.56 eV, or 17% of r²SCAN+rVV10's value. RPBE, without dispersion, has the same sign as r²SCAN+rVV10."}, {"quantity": "energy of the whole removal from this site", "definition": "[the starting surface] + 2 HCl + THF → [the surface without its Zn atom and with 2 H in its place] + ZnCl₂(THF)", "eV": {"r²SCAN+rVV10": -1.97, "HSE06-D3(BJ)": -1.96, "rev-vdW-DF2": -1.92, "RPBE": -1.97, "ωB97M-V": -2.06}, "agreement": "The 4 methods with dispersion agree on the sign, and span 0.14 eV, or 7% of r²SCAN+rVV10's value. RPBE, without dispersion, has the same sign as r²SCAN+rVV10."}, {"quantity": "energy of the whole removal from the bulk crystal", "definition": "[one Zn atom's share of the bulk crystal] + 2 HCl + THF → ZnCl₂(THF) + H₂O", "eV": {"r²SCAN+rVV10": -0.73, "HSE06-D3(BJ)": -0.8, "rev-vdW-DF2": -0.82, "RPBE": -1.21, "ωB97M-V": -0.8}, "agreement": "The 4 methods with dispersion agree on the sign, and span 0.09 eV, or 12% of r²SCAN+rVV10's value. RPBE, without dispersion, has the same sign as r²SCAN+rVV10."}], "notes": ["With 2 Cl, a ligand is mainly bonded to a neighbouring Zn atom.", "In the search for the surface with 2 Cl and 1 THF on its Zn atom and 2 H on its O atoms, the learned potential met a form 0.45 eV below its own lowest, in which a ligand was no longer bonded to the reacting atom, and which DFT didn't calculate. That form was passed over, so the state may be metastable.", "With 2 Cl and 1 THF, the Zn atom has moved 5.6 Å from its site, and is already partly removed."], "states": {"about": "All of these are r²SCAN+rVV10's, unless a key names another method. An atom's number is its place in the cell, and a bonded neighbour is any atom within about 1.3 times the sum of the covalent radii. A slab's gap and edges are those of the whole thin slab at its k-points, surface states and underside included, so they aren't the material's own. Where a molecule has no bound empty level, its LUMO is a state of its box. The dipole is the whole cell's, and is positive where its positive end is on top. Numbers differ from state to state. Positions are those of the reacting atom, its ligands and their bonded neighbours, or of the atoms around a vacancy, with the vacuum along +z.", "each": [{"state": "the starting surface", "formula": "Zn₆₄O₆₄", "bonded_neighbours_Å": {"Zn115": "O123 1.84, O107 1.91, O110 1.91"}, "bonds_that_tie_it_to_the_surface_Å": {"Zn115": [1.84, 1.91, 1.91]}, "bader_charges_e": {"Zn115": 1.25}, "gap_eV": {"r²SCAN+rVV10": 1.26, "HSE06-D3(BJ)": 2.55}, "band_edges_from_the_vacuum_eV": {"r²SCAN+rVV10": {"highest_filled": -5.91, "lowest_empty": -4.65}, "HSE06-D3(BJ)": {"highest_filled": -6.72, "lowest_empty": -4.17}}, "dipole_e_Å": -0.02, "positions_Å": "O107 -3.77 9.94 14.35; O110 -5.47 7.20 14.35; Zn115 -3.92 8.13 14.97; O123 -2.39 7.18 15.32"}, {"state": "the surface with 2 Cl on its Zn atom and 2 H on its O atoms", "formula": "Zn₆₄H₂O₆₄Cl₂", "other_starts_relaxed_by_dft_lie_higher_by_eV": [0.0, 0.19, 0.19], "bonded_neighbours_Å": {"Zn115": "O110 1.98, O107 2.01, O123 2.13, Cl131 2.35, Cl129 2.73", "H130": "O123 0.97", "H132": "O126 0.97"}, "bonds_that_tie_it_to_the_surface_Å": {"Zn115": [1.98, 2.01, 2.13]}, "ligands'_bonds_to_metal_atoms_Å": ["Cl: Cl129–Zn115 2.73, Cl129–Zn118 2.23", "Cl: Cl131–Zn115 2.35, Cl131–Zn116 2.36"], "rise_from_its_starting_place_Å": 0.56, "bader_charges_e": {"Zn115": 1.3, "Cl129": -0.65, "Cl131": -0.62, "sum over the ligands": -1.27}, "gap_eV": {"r²SCAN+rVV10": 1.3, "HSE06-D3(BJ)": 2.59}, "dipole_e_Å": -0.31}, {"state": "the surface with 2 Cl and 1 THF on its Zn atom and 2 H on its O atoms", "formula": "Zn₆₄C₄H₁₀O₆₅Cl₂", "other_starts_relaxed_by_dft_lie_higher_by_eV": [0.08, 0.27, 0.62, 0.68, 0.81], "bonded_neighbours_Å": {"Zn115": "O125 2.08, O126 2.08, O132 2.13, Cl131 2.34, Cl145 2.38", "H129": "O128 0.96", "H130": "O123 0.97"}, "bonds_that_tie_it_to_the_surface_Å": {"Zn115": [2.08, 2.08]}, "ligands'_bonds_to_metal_atoms_Å": ["Cl: Cl131–Zn115 2.34, Cl131–Zn117 2.40", "THF: O132–Zn115 2.13", "Cl: Cl145–Zn115 2.38, Cl145–Zn120 2.30"], "rise_from_its_starting_place_Å": 1.81, "bader_charges_e": {"Zn115": 1.3, "Cl131": -0.64, "O132": -1.09, "Cl145": -0.64, "sum over the ligands": -1.23}, "gap_eV": {"r²SCAN+rVV10": 1.3, "HSE06-D3(BJ)": 2.59}, "band_edges_from_the_vacuum_eV": {"r²SCAN+rVV10": {"highest_filled": -5.29, "lowest_empty": -3.99}, "HSE06-D3(BJ)": {"highest_filled": -6.13, "lowest_empty": -3.54}}, "dipole_e_Å": 0.45, "positions_Å": "Zn115 -4.74 2.87 16.78; Zn117 -7.39 2.75 15.28; Zn120 -3.12 0.10 15.31; O123 -2.52 7.20 15.27; O125 -5.68 1.80 15.27; O126 -4.16 4.26 15.34; O128 -1.44 -1.00 15.32; H129 -1.15 -1.15 16.23; H130 -3.35 7.71 15.16; Cl131 -6.84 3.69 17.42; O132 -3.57 4.01 18.16; C133 -3.94 5.41 18.34; C134 -2.67 6.08 18.81; C135 -1.60 5.33 18.01; C136 -2.13 3.90 18.04; H137 -4.76 5.43 19.05; H138 -4.26 5.81 17.38; H139 -2.67 7.15 18.59; H140 -2.52 5.94 19.89; H141 -1.59 5.72 16.99; H142 -0.60 5.40 18.44; H143 -1.76 3.32 18.89; H144 -1.90 3.34 17.12; Cl145 -3.50 0.94 17.41"}, {"state": "THF", "formula": "C₄H₈O", "bader_charges_e": {"O1": -1.09}}, {"state": "the surface without its Zn atom and with 2 H in its place", "formula": "Zn₆₃H₂O₆₄", "other_starts_relaxed_by_dft_lie_higher_by_eV": [0.09, 0.2], "bonded_neighbours_Å": {"H128": "O122 0.96", "H129": "O110 0.98", "O107": "Zn115 1.88, Zn104 1.93, Zn83 1.93", "O110": "H129 0.98, Zn117 1.96, Zn103 2.04, Zn86 2.06", "O122": "H128 0.96, Zn102 1.93, Zn99 1.94"}, "gap_eV": {"r²SCAN+rVV10": 1.29, "HSE06-D3(BJ)": 2.58}, "dipole_e_Å": 0.09, "positions_Å": "O107 -3.80 9.80 14.37; O110 -5.43 7.28 14.33; O122 -2.07 6.98 15.39; H128 -2.56 7.30 16.15; H129 -4.73 7.89 14.66"}, {"state": "ZnCl₂(THF)", "formula": "ZnC₄H₈OCl₂", "other_starts_relaxed_by_dft_lie_higher_by_eV": [0.11], "bonded_neighbours_Å": {"Zn1": "O4 2.06, Cl3 2.11, Cl2 2.11"}, "bader_charges_e": {"Zn1": 1.17, "Cl2": -0.62, "Cl3": -0.62, "O4": -1.11}, "homo_lumo_gap_eV": {"r²SCAN+rVV10": 6.02, "HSE06-D3(BJ)": 6.81}, "positions_Å": "Zn1 8.25 8.38 8.33; Cl2 9.31 6.57 8.55; Cl3 6.51 9.51 8.66; O4 9.58 9.67 7.42; C5 11.01 9.44 7.45; C6 11.52 10.39 8.52; C7 10.50 11.55 8.52; C8 9.43 11.11 7.52; H9 11.16 8.38 7.65; H10 11.40 9.69 6.46; H11 11.53 9.89 9.49; H12 12.54 10.72 8.31; H13 10.06 11.69 9.51; H14 10.94 12.50 8.22; H15 8.40 11.31 7.82; H16 9.61 11.52 6.52"}, {"state": "HCl", "formula": "HCl", "bonded_neighbours_Å": {"H1": "Cl2 1.28"}, "bader_charges_e": {"H1": 0.29, "Cl2": -0.29}}, {"state": "H₂O", "formula": "H₂O", "bonded_neighbours_Å": {"H1": "O2 0.96"}, "bader_charges_e": {"H1": 0.57, "O2": -1.14}}]}, "run_times": ["r²SCAN+rVV10 relaxation in our DFT code, with the learned potential PET-MAD choosing the steps, 17 runs (128 to 145 atoms): 30 to 172 s each on 16 vCPUs (AMD EPYC, Intel Xeon).", "r²SCAN+rVV10 single point in our DFT code, with a search for lower electronic states, 17 runs (128 to 145 atoms): 63 to 315 s each on 16 vCPUs (AMD EPYC, Intel Xeon).", "search for low forms with the learned potential PET-MAD and D3(BJ), 19 runs (129 to 156 atoms): 736 to 4,047 s each on 16 vCPUs (AMD EPYC).", "search for low forms with the learned potential PET-MAD and D3(BJ), 3 runs (128 to 129 atoms): 1,437 to 2,413 s each on 32 vCPUs (AMD EPYC).", "rev-vdW-DF2 single point in our DFT code, with a search for lower electronic states, 5 runs (128 to 145 atoms): 40 to 99 s each on 16 vCPUs (AMD EPYC, Intel Xeon).", "RPBE single point in our DFT code, with a search for lower electronic states, 5 runs (128 to 145 atoms): 31 to 68 s each on 16 vCPUs (AMD EPYC).", "HSE06-D3(BJ) single point in our DFT code, with a search for lower electronic states, 3 runs (128 to 132 atoms): 13 to 17 s each on one H200.", "ωB97M-V single point in our DFT code, with a search for lower electronic states (128 atoms): 30 s on one H100.", "ωB97M-V single point in our DFT code, with a search for lower electronic states, 3 runs (129 to 132 atoms): 30 to 36 s each on one H200.", "HSE06-D3(BJ) single point in our DFT code, with a search for lower electronic states (145 atoms): 539 s on 16 vCPUs (Intel Xeon 6975P-C).", "ωB97M-V single point in our DFT code, with a search for lower electronic states (145 atoms): 2,589 s on 16 vCPUs (Intel Xeon).", "search for a molecule's low forms with the learned potential OrbMol-v2, 4 runs (2 to 16 atoms): 8 to 50 s each on 8 vCPUs (AMD EPYC).", "r²SCAN+rVV10 relaxation of a molecule in our DFT code, with the learned potential OrbMol-v2 choosing the steps, 5 runs (2 to 16 atoms): 13 to 65 s each on 16 vCPUs (AMD EPYC, Intel Xeon).", "r²SCAN+rVV10 single point of a molecule in our DFT code, with a search for lower electronic states, 3 runs (2 to 13 atoms): 32 to 41 s each on 8 vCPUs (AMD EPYC).", "rev-vdW-DF2 single point of a molecule in our DFT code, with a search for lower electronic states, 3 runs (2 to 13 atoms): 18 to 26 s each on 8 vCPUs (AMD EPYC).", "RPBE single point of a molecule in our DFT code, with a search for lower electronic states, 3 runs (2 to 13 atoms): 9 to 13 s each on 8 vCPUs (AMD EPYC).", "HSE06-D3(BJ) single point of a molecule in our DFT code, with a search for lower electronic states, 3 runs (2 to 13 atoms): 17 to 38 s each on 8 vCPUs (AMD EPYC).", "a run of our DFT code that needed more memory (13 atoms): 41 s on 8 vCPUs (AMD EPYC).", "ωB97M-V single point of a molecule in our DFT code, with a search for lower electronic states (13 atoms): 18 s on one H200.", "HSE06-D3(BJ) single point in our DFT code, with a search for lower electronic states (129 atoms): 26 s on one H100.", "r²SCAN+rVV10 single point of a molecule in our DFT code, with a search for lower electronic states, 2 runs (16 atoms): 44 to 86 s each on 16 vCPUs (AMD EPYC, Intel Xeon).", "rev-vdW-DF2 single point of a molecule in our DFT code, with a search for lower electronic states (16 atoms): 35 s on 16 vCPUs (Intel Xeon).", "RPBE single point of a molecule in our DFT code, with a search for lower electronic states (16 atoms): 25 s on 16 vCPUs (Intel Xeon).", "HSE06-D3(BJ) single point of a molecule in our DFT code, with a search for lower electronic states (16 atoms): 164 s on 16 vCPUs (Intel Xeon).", "ωB97M-V single point of a molecule in our DFT code, with a search for lower electronic states (16 atoms): 181 s on 16 vCPUs (AMD EPYC).", "ωB97M-V single point of a molecule in our DFT code, with a search for lower electronic states, 2 runs (2 to 3 atoms): 60 to 66 s each on 8 vCPUs (AMD EPYC).", "r²SCAN+rVV10 single point of the bulk crystal in our DFT code, with a search for lower electronic states (4 atoms): 4 s on 16 vCPUs (AMD EPYC).", "rev-vdW-DF2 single point of the bulk crystal in our DFT code, with a search for lower electronic states (4 atoms): 4 s on 16 vCPUs (AMD EPYC).", "RPBE single point of the bulk crystal in our DFT code, with a search for lower electronic states (4 atoms): 4 s on 16 vCPUs (AMD EPYC).", "HSE06-D3(BJ) single point of the bulk crystal in our DFT code, with a search for lower electronic states (4 atoms): 14 s on one H200.", "ωB97M-V single point of the bulk crystal in our DFT code, with a search for lower electronic states (4 atoms): 14 s on one H100."]}